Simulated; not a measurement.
{"subject": "A step of wet etching: the Si–C bond of SiF₃–CH₂F, attacked in water by HF₂⁻, with 3 further water molecules", "context": "The cluster is a free molecule that stands for one site of a low-k film, as made or after a plasma, with no lattice to hold it. The etchant is met in buffered and dilute HF. Clusters and etchants are crossed systematically, so this needn't be a workable etch, and one step's rate isn't a film's etch rate.", "cluster_smiles": "F[Si:1](F)(F)[CH2:2]F", "etchant_smiles": "[F-:3].F", "numbered_atoms": "1 is the centre, 2 leaves it, and 3 or an atom like it attacks. Protons on N, O, S and halogens are free to move, so the names are of the starting forms.", "total_charge": -1, "method": {"search": "A learned potential (OrbMol-v2), with a correction for the solvent that we fitted to DFT, searched at random for the complexes, intermediates and saddles, with protons passing directly or by way of the other molecules. It kept only paths on which the named etchant breaks the named bond, though a water may bind the centre too, and which leave the cluster's other bonds whole. So an attack by another of the molecules, on another bond or on a capping group may be faster. Most of that search ran on a quicker network that we taught to copy the potential, which then refined the lowest. All structures are closed shells, so no path by way of radicals, or of the solid's own electrons and holes, was searched.", "structures_and_vibrations": "B3LYP-D4 in PySCF, in a C-PCM continuum of water with SMD's radii (but at least 2 Å for metals), then converged the lowest candidates, followed each saddle downhill to both its ends by relaxations in short steps, and gave the vibrations, by differences of its forces. Its basis is def2-SVP on H to F, and def2-TZVP on heavier atoms without the main groups' f functions, with diffuse functions on N, chalcogens and halogens. Every structure, vibration and energy here is from DFT or beyond. ", "energies": "Final energies are single points by PySCF, in the def2-TZVPD basis with density fitting, in SMD's continuum of water at 25 °C, with SMD18's radii for Br and I and at least 2 Å for each metal. Elements past Kr have def2's scalar-relativistic core potentials, and there is no other relativity, no spin–orbit coupling and no counterpoise correction. The second continuum is C-PCM, with 1.2 times the van der Waals radii (1.32 Å for H, and at least 2.4 Å for metals) and no surface tensions. The values in a vacuum are on the same structures. There most ions with two or more negative charges don't bind their last electrons, which only the basis holds in. CCSD(T) is a composite estimate of its basis limit in a vacuum, with ωB97M-V's solvation energy added: Hartree–Fock in quadruple zeta, MP2's correlation extrapolated from triple and quadruple zeta (both by PySCF), and Psi4's DLPNO-CCSD(T) less its local MP2 in triple zeta, with its normal cut-offs, but for a tight one on pairs and looser ones on triples. The bases are jun-cc-pV(n+d)Z for H, B to F and Al to Cl, cc-pwCVnZ for the d block, and aug-cc-pwCVnZ less its highest diffuse shell for the heavier p block, with core potentials from Cu on. The d block's outer cores and the heavier p block's d shells are correlated, and other cores are frozen. On 14 small reactions of ours, the local approximation was 0.014 eV (0.6% of their mean size) from canonical CCSD(T) on average, and at most 0.04 eV (3%), and bound every complex a little too weakly.", "charges_and_bond_orders": "Charges, Wiberg's bond orders (both in intrinsic atomic orbitals) and frontier levels are ωB97M-V's in SMD. Atoms are numbered by their lines in that point's own structure, and angles are in degrees.", "free_energies": "A free energy adds to each method's energy the zero-point and thermal terms of a rigid rotor and harmonic oscillator, with Grimme's free-rotor entropy for soft modes, at 1 mol/L. Each state is the lowest arrangement that was found for it, with no symmetry number or entropy of conformers, so values are for one bond. Changes of conformer and of hydrogen bonds, the moves of protons away from an intermediate's centre or within the reactants' and products' complexes, and a metal's uptake of water are all taken to be fast.", "barriers_and_rates": "The barrier is the largest rise in free energy along the path, from the separate reactants, their complex, or any intermediate that is reached before that rise's top. B3LYP-D4, with estimated thermal terms, judges which minima off the path are so reached. But where such a minimum seemed deep enough to raise the barrier, and its way in lay within about 30 kJ/mol of that top, ωB97M-V at 25 °C settles it for all methods. Every method's barrier is along the path that is lowest by ωB97M-V, which needn't be its own lowest. Rates are Eyring's, with no tunnelling or recrossing. The continuum is that of pure water at 25 °C at every temperature, which is a rough stand-in for a hot or concentrated bath, and its own entropy is counted in the energy. Bringing molecules together costs a gas's entropy here, so a barrier from the separate reactants probably grows too fast with temperature, by roughly 15 kJ/mol in 100 K, and these rates give no reliable activation energy."}, "known_errors": "These calculations missed their check against measurements, in every method. On 31 measured rates of molecules in water, ωB97M-V's barriers are 13 kJ/mol (17%) off on average, which is over a hundredfold in rate. It orders 49 of 53 clearly different pairs of molecules' rates rightly, but its differences are about as far off as the measured ones are large. Against 19 etch rates of Si, Ge and their compounds, each taken as one site's barrier, it's 27 kJ/mol (30%) off, and orders only 16 of 21 clear pairs rightly, so it doesn't predict selectivities. Its 22 activation energies are 30 kJ/mol (51%) too low on average. No molecule tested an oxidation, fluoride's attack on Si, or any bond of Si or Ge but Si–O, and nothing tested HfO₂, ZrO₂, a low-k film or any III–V compound but AlN. In our own tests, three new searches in place of the one, with an earlier and less thorough way of following them up, moved 102 barriers by 4 kJ/mol (6%) on average, 13 of them by over 10, and by at most 26. Converging and vibrating the structures again in a triple-zeta basis on every atom moved 21 smaller cases' barriers by 1.2 kJ/mol (1.4%) on average, and by at most 4. The forces leave out the grid's response. Adding it, on a finer grid, moved 34 structures' free energies by 0.3 kJ/mol on average (0.4% of a typical barrier), and by at most 3.", "separate_reactants": {"about": "The zero of every level is the cluster alone at 1 mol/L, and the etchant together with its waters at 1 mol/L, each in the continuum. The etchant's waters are arranged as in a further search, for forms with fewer hydrogen bonds, whose softer vibrations lower the free energy. ", "cluster": {"centre": "Si3", "centre's_charge": 2.04, "centre's_neighbours": [{"atoms": "Si3–C2", "group": "CH₂(F), which leaves", "length_ang": 1.857, "bond_order": 0.8, "charge": -0.39}, {"atoms": "Si3–F4", "group": "F", "length_ang": 1.59, "bond_order": 0.67, "charge": -0.57, "hydrogen_bonds_accepted": 0, "angle_from_the_leaving_atom": 112}, {"atoms": "Si3–F5", "group": "F", "length_ang": 1.589, "bond_order": 0.66, "charge": -0.57, "hydrogen_bonds_accepted": 0, "angle_from_the_leaving_atom": 111}, {"atoms": "Si3–F6", "group": "F", "length_ang": 1.59, "bond_order": 0.67, "charge": -0.57, "hydrogen_bonds_accepted": 0, "angle_from_the_leaving_atom": 112}], "highest_filled_eV": -11.935, "lowest_empty_eV": 0.818}, "etchant_with_its_waters": {"molecules": "HF₂⁻ + 3 H₂O", "highest_filled_eV": -11.33, "imaginary_modes_counted_as_real_per_cm": ["52i"]}}, "mechanism": "associative: the centre takes a new group, and the bond breaks afterwards", "lowest_path_found": [{"point": "held point 1", "what": "No lower saddle was found for this part, in which Si2–F8 forms and H18 moves from F8 to F7. In its place this is the structure relaxed with Si2–F8 held apart, from which DFT falls to the bonded side when it's let go.", "force_left_on_that_bond_eV_per_ang": 0.06, "free_energy_at_25_C_kJ_per_mol": {"ωB97M-V": 38.7, "PBE0-D3(BJ)": 38.4, "r²SCAN-D4": 32.4, "LC-ωPBE-D3(BJ)": 43.3, "CCSD(T)": 43.4, "ωB97M-V in C-PCM": 38.3}, "energy_without_thermal_terms_by_ωB97M-V_kJ_per_mol": -26.0, "centre": "Si2", "centre's_charge": 2.02, "centre's_neighbours": [{"atoms": "Si2–C5", "group": "CH₂(F), which leaves", "length_ang": 1.857, "bond_order": 0.79, "charge": -0.39}, {"atoms": "Si2–F1", "group": "F", "length_ang": 1.589, "bond_order": 0.67, "charge": -0.56, "hydrogen_bonds_accepted": 0, "angle_from_the_leaving_atom": 114}, {"atoms": "Si2–F3", "group": "F", "length_ang": 1.588, "bond_order": 0.66, "charge": -0.56, "hydrogen_bonds_accepted": 0, "angle_from_the_leaving_atom": 112}, {"atoms": "Si2–F4", "group": "F", "length_ang": 1.594, "bond_order": 0.66, "charge": -0.57, "hydrogen_bonds_accepted": 0, "angle_from_the_leaving_atom": 111}, {"atoms": "Si2–F8", "group": "FH", "length_ang": 3.278, "bond_order": 0, "charge": -0.62, "hydrogen_bonds_accepted": 1, "angle_from_the_leaving_atom": 77}]}, {"point": "intermediate 1", "what": "an adduct", "molecules": "SiCH₂F₅⁻ + HF + 3 H₂O", "free_energy_at_25_C_kJ_per_mol": {"ωB97M-V": -19.2, "PBE0-D3(BJ)": -16.3, "r²SCAN-D4": -26.8, "LC-ωPBE-D3(BJ)": -12.6, "CCSD(T)": -12.9, "ωB97M-V in C-PCM": -19.5}, "energy_without_thermal_terms_by_ωB97M-V_kJ_per_mol": -96.4, "centre": "Si2", "centre's_charge": 1.96, "centre's_neighbours": [{"atoms": "Si2–C5", "group": "CH₂(F), which leaves", "length_ang": 1.891, "bond_order": 0.73, "charge": -0.4}, {"atoms": "Si2–F1", "group": "F", "length_ang": 1.639, "bond_order": 0.6, "charge": -0.6, "hydrogen_bonds_accepted": 0, "angle_from_the_leaving_atom": 122}, {"atoms": "Si2–F3", "group": "F", "length_ang": 1.703, "bond_order": 0.5, "charge": -0.65, "hydrogen_bonds_accepted": 0, "angle_from_the_leaving_atom": 88}, {"atoms": "Si2–F4", "group": "F", "length_ang": 1.719, "bond_order": 0.48, "charge": -0.62, "hydrogen_bonds_accepted": 1, "angle_from_the_leaving_atom": 94}, {"atoms": "Si2–F7", "group": "F", "length_ang": 1.639, "bond_order": 0.6, "charge": -0.6, "hydrogen_bonds_accepted": 0, "angle_from_the_leaving_atom": 122}]}, {"point": "saddle 1", "what": "Between the two ends of its descents, Si2–F8 forms and H18 moves from F8 to O10.", "unstable_mode_per_cm": "96i", "that_mode_mostly_changes": ["Si2–F8"], "free_energy_at_25_C_kJ_per_mol": {"ωB97M-V": 5.1, "PBE0-D3(BJ)": 15.9, "r²SCAN-D4": -1.2, "LC-ωPBE-D3(BJ)": 16.3, "CCSD(T)": 15.6, "ωB97M-V in C-PCM": 3.7}, "energy_without_thermal_terms_by_ωB97M-V_kJ_per_mol": -71.7, "centre": "Si2", "centre's_charge": 1.92, "centre's_neighbours": [{"atoms": "Si2–C5", "group": "CH₂(F), which leaves", "length_ang": 1.899, "bond_order": 0.7, "charge": -0.39}, {"atoms": "Si2–F1", "group": "F", "length_ang": 1.677, "bond_order": 0.54, "charge": -0.63, "hydrogen_bonds_accepted": 0, "angle_from_the_leaving_atom": 100}, {"atoms": "Si2–F3", "group": "F", "length_ang": 1.697, "bond_order": 0.52, "charge": -0.6, "hydrogen_bonds_accepted": 1, "angle_from_the_leaving_atom": 100}, {"atoms": "Si2–F4", "group": "F", "length_ang": 1.699, "bond_order": 0.51, "charge": -0.61, "hydrogen_bonds_accepted": 1, "angle_from_the_leaving_atom": 100}, {"atoms": "Si2–F7", "group": "F", "length_ang": 1.673, "bond_order": 0.55, "charge": -0.63, "hydrogen_bonds_accepted": 0, "angle_from_the_leaving_atom": 100}, {"atoms": "Si2–F8", "group": "FH", "length_ang": 2.383, "bond_order": 0.16, "charge": -0.55, "hydrogen_bonds_accepted": 0, "angle_from_the_leaving_atom": 180}], "other_changing_bonds": [{"atoms": "F8–H18", "length_ang": 1.065, "bond_order": 0.49}, {"atoms": "O10–H18", "length_ang": 1.314, "bond_order": 0.33}], "other_imaginary_modes_counted_as_real_per_cm": ["32i"]}, {"point": "intermediate 2", "what": "an adduct", "molecules": "SiCH₂F₆²⁻ + H₃O⁺ + 2 H₂O", "free_energy_at_25_C_kJ_per_mol": {"ωB97M-V": -7.5, "PBE0-D3(BJ)": 3.8, "r²SCAN-D4": -15.6, "LC-ωPBE-D3(BJ)": 3.1, "CCSD(T)": 5.9, "ωB97M-V in C-PCM": -1.5}, "energy_without_thermal_terms_by_ωB97M-V_kJ_per_mol": -97.1, "centre": "Si2", "centre's_charge": 1.9, "centre's_neighbours": [{"atoms": "Si2–C5", "group": "CH₂(F), which leaves", "length_ang": 1.934, "bond_order": 0.67, "charge": -0.38}, {"atoms": "Si2–F1", "group": "F", "length_ang": 1.773, "bond_order": 0.45, "charge": -0.59, "hydrogen_bonds_accepted": 1, "angle_from_the_leaving_atom": 178}, {"atoms": "Si2–F3", "group": "F", "length_ang": 1.708, "bond_order": 0.5, "charge": -0.66, "hydrogen_bonds_accepted": 0, "angle_from_the_leaving_atom": 94}, {"atoms": "Si2–F4", "group": "F", "length_ang": 1.754, "bond_order": 0.45, "charge": -0.62, "hydrogen_bonds_accepted": 1, "angle_from_the_leaving_atom": 92}, {"atoms": "Si2–F7", "group": "F", "length_ang": 1.706, "bond_order": 0.5, "charge": -0.66, "hydrogen_bonds_accepted": 0, "angle_from_the_leaving_atom": 94}, {"atoms": "Si2–F8", "group": "F", "length_ang": 1.755, "bond_order": 0.45, "charge": -0.62, "hydrogen_bonds_accepted": 1, "angle_from_the_leaving_atom": 91}], "imaginary_modes_counted_as_real_per_cm": ["26i"]}, {"point": "saddle 2", "what": "Between the two ends of its descents, Si2–C5 breaks, H15 moves from O10 to O11 and H20 moves from O11 to C5.", "unstable_mode_per_cm": "1288i", "that_mode_mostly_changes": ["O11–H20", "C5–H20"], "free_energy_at_25_C_kJ_per_mol": {"ωB97M-V": 76.2, "PBE0-D3(BJ)": 84.9, "r²SCAN-D4": 58.1, "LC-ωPBE-D3(BJ)": 89.0, "CCSD(T)": 92.3, "ωB97M-V in C-PCM": 77.2}, "energy_without_thermal_terms_by_ωB97M-V_kJ_per_mol": 0.8, "centre": "Si2", "centre's_charge": 1.98, "centre's_neighbours": [{"atoms": "Si2–C5", "group": "CH₂(F), which leaves", "length_ang": 2.318, "bond_order": 0.32, "charge": -0.4}, {"atoms": "Si2–F1", "group": "F", "length_ang": 1.696, "bond_order": 0.51, "charge": -0.64, "hydrogen_bonds_accepted": 0, "angle_from_the_leaving_atom": 92}, {"atoms": "Si2–F3", "group": "F", "length_ang": 1.684, "bond_order": 0.52, "charge": -0.64, "hydrogen_bonds_accepted": 0, "angle_from_the_leaving_atom": 84}, {"atoms": "Si2–F4", "group": "F", "length_ang": 1.683, "bond_order": 0.52, "charge": -0.64, "hydrogen_bonds_accepted": 0, "angle_from_the_leaving_atom": 82}, {"atoms": "Si2–F7", "group": "F", "length_ang": 1.705, "bond_order": 0.49, "charge": -0.61, "hydrogen_bonds_accepted": 1, "angle_from_the_leaving_atom": 90}, {"atoms": "Si2–F8", "group": "F", "length_ang": 1.674, "bond_order": 0.54, "charge": -0.64, "hydrogen_bonds_accepted": 0, "angle_from_the_leaving_atom": 175}], "other_changing_bonds": [{"atoms": "C5–H20", "length_ang": 1.45, "bond_order": 0.36}, {"atoms": "O10–H15", "length_ang": 1.561, "bond_order": 0.18}, {"atoms": "O11–H15", "length_ang": 1.023, "bond_order": 0.66}, {"atoms": "O11–H20", "length_ang": 1.189, "bond_order": 0.45}]}, {"point": "the products' complex", "molecules": "SiH₂OF₅⁻ + CH₃F + 2 H₂O", "free_energy_at_25_C_kJ_per_mol": {"ωB97M-V": -152.4, "PBE0-D3(BJ)": -132.1, "r²SCAN-D4": -154.5, "LC-ωPBE-D3(BJ)": -138.6, "CCSD(T)": -150.2, "ωB97M-V in C-PCM": -156.3}, "energy_without_thermal_terms_by_ωB97M-V_kJ_per_mol": -231.1, "centre": "Si2", "centre's_charge": 2.01, "centre's_neighbours": [{"atoms": "Si2–C5", "group": "CH₃(F), which leaves", "length_ang": 4.399, "bond_order": 0, "charge": -0.11}, {"atoms": "Si2–F1", "group": "F", "length_ang": 1.682, "bond_order": 0.53, "charge": -0.65, "hydrogen_bonds_accepted": 0}, {"atoms": "Si2–F3", "group": "F", "length_ang": 1.692, "bond_order": 0.51, "charge": -0.66, "hydrogen_bonds_accepted": 0}, {"atoms": "Si2–F4", "group": "F", "length_ang": 1.711, "bond_order": 0.49, "charge": -0.64, "hydrogen_bonds_accepted": 1}, {"atoms": "Si2–F7", "group": "F", "length_ang": 1.696, "bond_order": 0.51, "charge": -0.65, "hydrogen_bonds_accepted": 0}, {"atoms": "Si2–F8", "group": "F", "length_ang": 1.687, "bond_order": 0.51, "charge": -0.65, "hydrogen_bonds_accepted": 0}, {"atoms": "Si2–O9", "group": "OH₂", "length_ang": 1.898, "bond_order": 0.4, "charge": -0.71, "hydrogen_bonds_accepted": 0}]}], "barrier": {"at_25_C_kJ_per_mol": {"ωB97M-V": 95.4, "PBE0-D3(BJ)": 101.2, "r²SCAN-D4": 84.9, "LC-ωPBE-D3(BJ)": 101.6, "CCSD(T)": 105.1, "ωB97M-V in C-PCM": 96.7}, "range_over_the_methods_kJ_per_mol": 20.2, "that_range_as_percent_of_ωB97M-V's_barrier": 21, "by_ωB97M-V_it_runs": "from intermediate 1 to saddle 2", "its_parts_by_ωB97M-V_kJ_per_mol": {"energy_in_a_vacuum": 164.8, "the_continuum": -67.7, "zero_point_energy": -6.9, "thermal_enthalpy": -3.0, "minus_T_times_entropy": 8.2}, "the_same_rise_by_the_structures'_B3LYP-D4_kJ_per_mol": 111.9}, "rates": [{"celsius": 25, "barrier_by_ωB97M-V_kJ_per_mol": 95.4, "log10_of_the_rate_per_second_with_1_mol_per_L_of_etchant": {"ωB97M-V": -3.9, "PBE0-D3(BJ)": -4.9, "r²SCAN-D4": -2.1, "LC-ωPBE-D3(BJ)": -5.0, "CCSD(T)": -5.6, "ωB97M-V in C-PCM": -4.2}, "log10_of_the_dilute_rate_constant_from_the_separate_reactants_by_ωB97M-V_L_per_mol_s": -0.5}, {"celsius": 80, "barrier_by_ωB97M-V_kJ_per_mol": 96.5, "log10_of_the_rate_per_second_with_1_mol_per_L_of_etchant": {"ωB97M-V": -1.4, "PBE0-D3(BJ)": -2.3, "r²SCAN-D4": 0.1, "LC-ωPBE-D3(BJ)": -2.3, "CCSD(T)": -2.8, "ωB97M-V in C-PCM": -1.6}}], "no_reactants'_complex": "By ωB97M-V at 25 °C, the lowest that was found lies above both the separate reactants and a saddle or held point that leads on from it, so it's left out, and the path starts from the separate reactants.", "other_minima": [{"point": "intermediate 3", "what": "an adduct", "molecules": "SiCH₄OF₅⁻ + HF + 2 H₂O", "free_energy_at_25_C_kJ_per_mol": {"ωB97M-V": -5.7, "PBE0-D3(BJ)": 5.5, "r²SCAN-D4": -10.2, "LC-ωPBE-D3(BJ)": 2.4, "CCSD(T)": 3.8, "ωB97M-V in C-PCM": -9.5}, "energy_without_thermal_terms_by_ωB97M-V_kJ_per_mol": -88.6, "centre": "Si2", "centre's_charge": 1.88, "centre's_neighbours": [{"atoms": "Si2–C5", "group": "CH₂(F), which leaves", "length_ang": 1.937, "bond_order": 0.68, "charge": -0.38}, {"atoms": "Si2–F1", "group": "F", "length_ang": 1.757, "bond_order": 0.44, "charge": -0.62, "hydrogen_bonds_accepted": 1, "angle_from_the_leaving_atom": 90}, {"atoms": "Si2–F3", "group": "F", "length_ang": 1.692, "bond_order": 0.51, "charge": -0.64, "hydrogen_bonds_accepted": 0, "angle_from_the_leaving_atom": 93}, {"atoms": "Si2–F4", "group": "F", "length_ang": 1.692, "bond_order": 0.52, "charge": -0.64, "hydrogen_bonds_accepted": 0, "angle_from_the_leaving_atom": 173}, {"atoms": "Si2–F7", "group": "F", "length_ang": 1.705, "bond_order": 0.5, "charge": -0.66, "hydrogen_bonds_accepted": 0, "angle_from_the_leaving_atom": 93}, {"atoms": "Si2–O11", "group": "OH₂", "length_ang": 1.948, "bond_order": 0.36, "charge": -0.71, "hydrogen_bonds_accepted": 0, "angle_from_the_leaving_atom": 89}]}], "net_reaction": {"about": "That bond's reaction with the neutral reagent, between separate molecules in the continuum with no explicit water, each at 1 mol/L but for water, which is pure. Against eight measured equilibria, ωB97M-V's net reactions are 28 kJ/mol (109%) too favourable for the four in which HF replaces a borate's OH, and 6 (47%) off on average for the rest. Against the NBS tables (Wagman et al., J. Phys. Chem. Ref. Data 11, Suppl. 2, 1982), ωB97M-V in SMD hydrates a lone HF 14 kJ/mol (43%) too weakly, and a water 4 kJ/mol (16%) too strongly, which by itself makes the side with HF too high.", "smiles": "F + FC[Si](F)(F)F >> CF + F[Si](F)(F)F", "free_energy_at_25_C_kJ_per_mol": {"ωB97M-V": -133.4, "PBE0-D3(BJ)": -127.9, "r²SCAN-D4": -140.4, "LC-ωPBE-D3(BJ)": -127.6, "CCSD(T)": -140.0, "ωB97M-V in C-PCM": -138.9}, "energy_without_thermal_terms_by_ωB97M-V_kJ_per_mol": -132.4}, "other_saddles_or_held_points": {"about": "These are the structures' own B3LYP-D4 energies, with no thermal terms, above the separate reactants. None is on the paths above.", "list": [{"between": ["intermediate 3", "intermediate 1"], "is_a_saddle": true, "energy_kJ_per_mol": -67.7, "changing_bonds_ang": ["Si–O 2.83"]}, {"between": ["the products' complex", "intermediate 3"], "is_a_saddle": true, "energy_kJ_per_mol": 52.2, "changing_bonds_ang": ["Si–C 2.33", "C–H 1.42", "F–H 1.61", "F–H 1.14"]}]}, "starts_in_the_search": 7465, "series": ["SiF₃ bound to an organic group, in which what changes is the group that leaves", "SiF₃–CH₂F with each etchant"], "structures_ang": {"the separate cluster": ["F 0.426 1.762 -0.706", "C 0.438 0.824 0.346", "Si -0.369 -0.744 -0.235", "F 0.369 -1.373 -1.496", "F -0.365 -1.844 0.913", "F -1.881 -0.520 -0.672", "H 1.484 0.644 0.645", "H -0.102 1.252 1.206"], "held point 1": ["F -2.506 1.494 0.388", "Si -1.827 0.875 1.685", "F -2.619 -0.439 2.095", "F -2.096 1.937 2.844", "C -0.006 0.566 1.495", "F 0.634 1.802 1.236", "F 0.135 -2.674 -0.336", "F -1.677 -1.340 -0.727", "O -0.871 0.617 -2.456", "O 1.713 1.179 -1.491", "O 2.404 -1.392 -0.819", "H 0.207 -0.116 0.661", "H 0.421 0.145 2.418", "H 1.569 -1.883 -0.609", "H 0.033 0.838 -2.136", "H -1.182 -0.079 -1.838", "H 1.539 1.634 -0.652", "H -0.789 -2.003 -0.529", "H 2.929 -1.429 -0.006", "H 1.991 0.267 -1.223"], "intermediate 1": ["F 1.477 1.278 -0.827", "Si 0.100 1.255 -1.717", "F 0.982 0.684 -3.057", "F -0.749 1.877 -0.358", "C -0.986 -0.286 -1.864", "F -2.072 -0.382 -0.950", "F -0.247 2.636 -2.528", "F 1.963 0.455 2.407", "O 1.524 -1.855 0.894", "O -0.372 0.969 2.171", "O -1.166 -1.532 1.516", "H -1.423 -0.338 -2.874", "H -0.370 -1.188 -1.722", "H 0.964 0.716 2.312", "H 1.672 -1.646 -0.041", "H 1.825 -1.058 1.377", "H -0.762 0.062 2.033", "H -0.501 1.409 1.302", "H -1.615 -1.301 0.683", "H -0.244 -1.755 1.244"], "saddle 1": ["F 1.254 0.850 2.087", "Si 1.389 0.014 0.639", "F 1.038 -1.057 -0.629", "F 0.175 1.025 0.014", "C 2.923 0.873 -0.079", "F 3.752 -0.038 -0.805", "F 2.107 -1.257 1.456", "F -0.529 -1.071 1.548", "O -2.455 1.795 0.129", "O -2.511 -0.915 0.243", "O -1.253 -1.413 -2.088", "H 3.557 1.300 0.715", "H 2.664 1.682 -0.779", "H -1.481 1.695 0.157", "H -2.189 -1.150 -0.669", "H -2.685 2.255 0.951", "H -2.676 0.064 0.206", "H -1.424 -1.008 0.975", "H -1.278 -2.325 -2.414", "H -0.378 -1.317 -1.657"], "intermediate 2": ["F -0.613 -1.503 -0.140", "Si -0.107 -0.380 -1.415", "F 0.691 -1.697 -2.156", "F -0.927 0.876 -0.507", "C 0.483 0.886 -2.754", "F 0.212 0.451 -4.101", "F -1.568 -0.741 -2.219", "F 1.320 -0.061 -0.445", "O 1.932 -0.261 2.127", "O -1.669 1.262 2.007", "O -0.503 -0.980 2.329", "H 1.571 1.053 -2.718", "H -0.012 1.866 -2.661", "H 2.588 -0.960 2.272", "H 0.496 -0.727 2.395", "H 1.836 -0.182 1.146", "H -1.018 -0.086 2.345", "H -2.635 1.244 2.094", "H -0.594 -1.278 1.364", "H -1.484 1.218 1.037"], "saddle 2": ["F -1.762 -0.751 1.592", "Si -0.900 0.706 1.688", "F -0.557 0.377 3.304", "F 0.089 2.068 1.719", "C 1.119 -0.370 1.314", "F 1.910 0.193 0.258", "F -1.099 0.909 0.007", "F -2.279 1.586 2.042", "O 0.188 1.598 -2.272", "O 0.555 -1.071 -2.618", "O -0.309 -1.818 -0.301", "H 1.405 0.167 2.224", "H 1.512 -1.392 1.473", "H 1.020 2.066 -2.107", "H 0.000 -1.536 -1.235", "H -0.218 1.478 -1.387", "H 0.007 -1.377 -3.358", "H 0.456 -0.083 -2.602", "H -1.271 -1.679 -0.253", "H 0.136 -1.072 0.512"], "the products' complex": ["F 2.497 1.434 -1.003", "Si 0.902 1.306 -0.484", "F 0.417 2.609 -1.448", "F 1.157 2.395 0.812", "C 1.159 -3.063 -0.920", "F -0.242 -3.100 -1.141", "F 1.278 0.017 0.551", "F 0.486 0.220 -1.706", "O -0.902 1.168 0.090", "O -1.868 -1.281 0.295", "O -1.095 2.591 2.362", "H 1.383 -2.156 -0.345", "H 1.433 -3.970 -0.366", "H -1.110 1.646 0.938", "H -2.756 -1.342 -0.090", "H -1.261 0.233 0.166", "H 1.649 -3.039 -1.903", "H -1.329 -1.918 -0.212", "H -0.183 2.844 2.120", "H -1.613 3.408 2.284"], "intermediate 3": ["F 0.483 0.641 0.832", "Si 1.405 -0.153 -0.436", "F 2.692 -0.450 0.620", "F 0.608 -1.583 -0.010", "C 2.115 1.565 -0.979", "F 1.104 2.456 -1.512", "F 2.162 -0.980 -1.720", "F -2.574 -1.809 1.600", "O -0.747 -0.705 2.711", "O -2.483 -0.785 -0.939", "O -0.121 0.142 -1.611", "H 2.549 2.104 -0.123", "H 2.878 1.490 -1.768", "H -1.808 -1.336 2.095", "H -0.254 -0.191 2.018", "H -1.061 -0.050 3.356", "H -2.544 -1.148 -0.028", "H -3.164 -0.096 -0.983", "H -1.020 -0.200 -1.308", "H -0.220 1.089 -1.816"]}, "run_times": ["search by a learned potential (OrbMol-v2) plus a model of solvation, 2 runs (12 to 20 atoms): 333 to 1,166 s each on 16 vCPUs (AMD EPYC).", "convergence of saddles, with the descents to their ends, by B3LYP-D4 in C-PCM water, in PySCF, 5 runs (20 atoms): 316 to 546 s each on 8 vCPUs (AMD EPYC, Intel Xeon).", "relaxation of the lowest candidates by B3LYP-D4 in C-PCM water, in PySCF, 5 runs (20 atoms): 167 to 562 s each on 8 vCPUs (AMD EPYC, Intel Xeon).", "vibrations by B3LYP-D4 in C-PCM water, in PySCF, 8 runs (20 atoms): 290 to 707 s each on 16 vCPUs (AMD EPYC).", "def2-TZVPD single points in PySCF, in four functionals in SMD water, and in ωB97M-V also in C-PCM and a vacuum, 14 runs (2 to 20 atoms): 11 to 770 s each on 4 vCPUs (AMD EPYC, Intel Xeon).", "search by a learned potential (OrbMol-v2) plus a model of solvation, 4 runs (2 to 8 atoms): 11 to 22 s each on 4 vCPUs (AMD EPYC, Intel Xeon).", "relaxation of the lowest candidates by B3LYP-D4 in C-PCM water, in PySCF, 5 runs (2 to 12 atoms): 12 to 105 s each on 4 vCPUs (AMD EPYC, Intel Xeon).", "vibrations by B3LYP-D4 in C-PCM water, in PySCF, 5 runs (2 to 12 atoms): 7 to 189 s each on 4 vCPUs (AMD EPYC, Intel Xeon)."]}